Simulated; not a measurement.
{"formula": "Li4SnS4", "space_group": "Pnma", "property": "orbital make-up of the electronic states", "method": {"name": "r²SCAN, with Löwdin's projections of the states", "program": "our DFT code", "known_error": "In our tests on 61 crystals, our DFT code and VASP agreed within 0.05 eV on a centre and 1 point on a share nine times in ten, but another choice of orbitals often changes a share by 10 to 60% of itself, and typically moves a centre by 0.1 eV, or by 0.3 for an early metal's d and 0.7 for a metal's p."}, "notes": ["Our DFT code projects the states on free atoms' orbitals, made orthogonal by Löwdin's method, and our own script averages over energy, so counts and shares are approximate.", "A shell's centre is the mean energy of the middle 80% of its filled states, over all its element's atoms, and its marks are the means around their 10% and 90% points. Its count includes its share of the bonds, so a formally empty shell has one too.", "Energies are from the valence-band top, and states are counted down to −17 eV. A shell may have gaps between its marks, so its centre is a mean and needn't be a level. Weight in a distant band can pull a mark far out, and the centre too.", "The shares of the highest filled and the lowest empty state are means over any states that are degenerate with them. Those within 0.3 eV can differ, since a flatter band nearby can outweigh that state.", "The rest of the states lies in shells that aren't named, such as most elements' outer s, or in no orbital, as between the atoms. Most metals' empty p shells aren't projected on, so their neighbours' counts and shares take in part of that weight.", "These states are calculated without spin–orbit coupling, which would split Sn 5p.", "The remaining notes are on the crystal's structure and ground state.", "The gap in r²SCAN is typically 20 to 30% too narrow, by our tests."], "caution": "The crystal's structure or ground state is in some doubt; see the notes after the results.", "structure": {"cell": {"a": 14.254, "b": 7.89, "c": 6.349}, "sites": [["Li", "4a", 0, 0, 0], ["Li", "4c", 0.0911, 0.25, 0.3732], ["Li", "8d", 0.1775, 0.5041, 0.822], ["Sn", "4c", 0.4084, 0.25, 0.8578], ["S", "4c", 0.0692, 0.25, 0.7648], ["S", "4c", 0.418, 0.25, 0.2342], ["S", "8d", 0.1603, 0.0003, 0.2135]], "relaxed_in": "r²SCAN", "starting_structure": "a calculated one from the Materials Project"}, "values": {"filled_shells": {"Sn 5s": {"electrons_per_atom": 1.1, "centre_eV": -7.73, "lower_mark_eV": -12.5, "upper_mark_eV": -5.7}, "Sn 5p": {"electrons_per_atom": 2.0, "centre_eV": null, "lower_mark_eV": null, "upper_mark_eV": -2.1}, "S 3p": {"electrons_per_atom": 5.0, "centre_eV": -1.45, "lower_mark_eV": -3.5, "upper_mark_eV": -0.4}}, "shares_within_0.3_eV_of_the_valence_band_top_percent": {"S 3p": 97, "the rest": 2}, "shares_within_0.3_eV_of_the_conduction_band_bottom_percent": {"S 3p": 45, "Sn 5s": 33, "Sn 5p": 2, "the rest": 20}, "shares_of_the_highest_filled_state_percent": {"S 3p": 98, "the rest": 2}, "shares_of_the_lowest_empty_state_percent": {"S 3p": 39, "Sn 5s": 25, "Sn 5p": 2, "the rest": 35}}, "ground_state": {"method": "r²SCAN", "program": "our DFT code", "energy_above_hull_meV_per_atom": 0, "magnetic_order": "none"}, "notes_on_the_results": {"notes": ["Part of Sn 5p lies far down, among the s bands, which pull its lower mark down to −11.5 eV, and can pull its centre too, which comes out at −5.08 eV, so neither is given as a value.", "The remaining notes are on the crystal's structure and ground state.", "Learned potentials relaxed some other structures of this formula and put them higher, and DFT didn't calculate them, so one may still be lower."]}, "run_times": {"this_property": ["Our DFT code, r²SCAN single point with density of states (36 atoms, 48 k-points, 252-point k-mesh for the density of states): 53 s on 16 vCPUs (AMD EPYC)."]}}